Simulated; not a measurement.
{"formula": "TaP", "space_group": "I4_1md", "property": "Seebeck coefficient against doping and temperature", "of": {"carriers": "holes"}, "method": {"name": "Boltzmann equation at a constant relaxation time, on HSE06's bands with spin–orbit coupling, as our own script fitted them to its levels and r²SCAN's", "program": "The DFT code and BoltzTraP2 26.3.1", "known_error": "In our tests on five undoped semimetals at 300 K, it had the wrong sign in two, and missed the measured coefficients by 8 to 79 μV/K, while it gave another, Fe₂VAl, a false gap of about 1 eV. In later tests with the DFT code on ScAs and WSi₂, whose bands overlap by over 1 eV, it had the right signs, and missed their small coefficients by up to 7 μV/K. Our only test on a doped crystal whose bands overlap by over 0.1 eV in r²SCAN was Cu₃SbSe₄, which is really a semiconductor, and there it missed measured coefficients by up to 370 μV/K."}, "notes": ["BoltzTraP2 interpolated the bands from 704 k-points that symmetry leaves distinct, and misses further points near the edges by about 4 meV.", "Each mass is that of one parabolic band with as many holes and the same conductivity or Seebeck coefficient. Those are of the holes alone, and count the undoped crystal's own among them.", "The values without an axis are for grains of all orientations side by side.", "While one sign of carrier conducts, the coefficient depends on how the relaxation time changes with energy, and not on its length. The second set of values has scattering in proportion to the density of states, which in doped crystals missed measurements by more, nearly always falling short, and sometimes had the wrong sign. Among undoped semimetals it had the measured sign in CoSi, NbP, NbAs, TaAs and ScAs, but on r²SCAN's bands not in Fe₂VAl.", "Doping only moves the Fermi level in the static crystal's bands, which is crude at 10²¹ per cm³. Phonon drag and polarons are left out, and whether the crystal can be so doped or so heated isn't calculated."], "caution": "Some of these results are doubtful; see the notes after them.", "values": {"net_doping_per_cm3": [1e+18, 1e+19, 1e+20, 1e+21], "seebeck_coefficient_microvolt_per_K": {"300 K": [1, 10, 53, 23], "600 K": [-10, -5, 38, 44], "900 K": [-19, -16, 13, 62]}, "seebeck_coefficient_with_scattering_by_density_of_states_microvolt_per_K": {"300 K": [45, 47, 29, -12], "600 K": [45, 44, 35, -17], "900 K": [36, 36, 31, -16]}, "seebeck_coefficient_by_axis_microvolt_per_K": {"a": {"300 K": [2, 10, 53, 21], "600 K": [-4, 1, 41, 42], "900 K": [-13, -10, 17, 59]}, "c": {"300 K": [-9, 6, 56, 34], "600 K": [-46, -39, 24, 58], "900 K": [-57, -53, -14, 75]}}, "conductivity_over_relaxation_time_1e18_per_ohm_m_s": {"300 K": [18, 18, 27, 87], "600 K": [29, 29, 32, 86], "900 K": [41, 41, 42, 84]}, "conductivity_over_relaxation_time_by_axis_1e18_per_ohm_m_s": {"a": {"300 K": [24, 25, 36, 110], "600 K": [38, 38, 42, 110], "900 K": [53, 53, 54, 110]}, "c": {"300 K": [6.1, 6.2, 10, 40], "600 K": [12, 12, 12, 39], "900 K": [18, 18, 18, 38]}}, "undoped_seebeck_coefficient_microvolt_per_K": {"300 K": -1, "600 K": -11, "900 K": -19}, "undoped_seebeck_coefficient_with_scattering_by_density_of_states_microvolt_per_K": {"300 K": 45, "600 K": 45, "900 K": 36}, "undoped_seebeck_coefficient_by_axis_microvolt_per_K": {"a": {"300 K": 1, "600 K": -5, "900 K": -13}, "c": {"300 K": -10, "600 K": -47, "900 K": -57}}, "undoped_conductivity_over_relaxation_time_1e18_per_ohm_m_s": {"300 K": 18, "600 K": 29, "900 K": 41}, "undoped_conductivity_over_relaxation_time_by_axis_1e18_per_ohm_m_s": {"a": {"300 K": 24, "600 K": 38, "900 K": 53}, "c": {"300 K": 6.1, "600 K": 12, "900 K": 18}}, "undoped_carriers_of_each_sign_per_cm3": {"300 K": 3.6e+19, "600 K": 7.8e+19, "900 K": 1.5e+20}, "fermi_level_below_the_valence_band_top_eV": {"300 K": [0.07, 0.07, 0.14, 0.43], "600 K": [0.09, 0.09, 0.13, 0.41], "900 K": [0.11, 0.11, 0.14, 0.39]}, "conductivity_mass_in_electron_masses": {"300 K": [0.094, 0.095, 0.11, 0.32], "600 K": [0.13, 0.13, 0.14, 0.33], "900 K": [0.17, 0.17, 0.18, 0.34]}, "seebeck_mass_in_electron_masses": {"300 K": [0.53, 0.53, 0.52, 0.77], "600 K": [0.52, 0.52, 0.51, 0.75], "900 K": [0.55, 0.55, 0.55, 0.75]}, "highest_power_factor_over_relaxation_time_1e10_W_per_m_K2_s": {"300 K": 8.0, "600 K": 17, "900 K": 32}, "doping_at_that_power_factor_per_cm3": {"300 K": 1e+20, "600 K": 1e+21, "900 K": 1e+21}, "seebeck_coefficient_at_that_power_factor_microvolt_per_K": {"300 K": 52, "600 K": 44, "900 K": 62}, "overlap_of_these_bands_eV": 0.11}, "structure": {"cell": {"a": 3.324, "c": 11.391}, "sites": [["Ta", "4a", 0, 0, 0], ["P", "4a", 0, 0, 0.4168]], "relaxed_in": "r²SCAN", "starting_structure": "a calculated one from the Materials Project"}, "ground_state": {"method": "r²SCAN", "program": "dft", "energy_above_hull_meV_per_atom": 0, "magnetic_order": "none"}, "notes_on_the_results": {"notes": ["The bands are r²SCAN's, corrected by a fit to HSE06's own levels at 88 k-points. Near the edges the fit misses a point that is left out of it by about 8 meV, on average.", "The bands have an overlap of 0.11 eV, against an overlap of 0.11 eV in r²SCAN with spin–orbit coupling. A narrow gap or an overlap can change much with the method, and these results with it.", "Within 0.3 eV of their top, the valence bands have maxima at a point near k = (0.23, 0, 1) (4 valleys, with one spin) and at a point near k = (0.23, 0, 0.99) (4 valleys, with one spin, 0.24 eV lower). Here k is in the reciprocal axes of the conventional cell. Valleys with a barrier of under 15 meV between them count as one. Where the coupling parts the spins, a valley that is named for a point may lie beside it.", "If the real crystal has a gap, even HSE06 may leave it too narrow or closed, since the structure was relaxed without one, which can move the bonds that set it.", "The undoped crystal's own electrons and holes change the coefficient by 10 μV/K or more up to 10²⁰ per cm³ at 300 K, up to 10²⁰ at 600 K and up to 10²⁰ at 900 K, and the second set's often at heavier doping and lower temperature too. Those values, of which some even have their sign reversed, hang on the overlap, and on giving electrons and holes the same relaxation time.", "The undoped values hang on the overlap, and the coefficient above all on the assumption that electrons and holes have the same relaxation time. At 300, 600 and 900 K the two sets disagree even in its sign, so the bands alone don't settle it.", "The highest power factor is sought among the dopings of 10¹⁷ to 10²¹ per cm³ that give the coefficient the carriers' own sign, and leave the Fermi level within 0.5 eV of the overlap. At 600 and 900 K it is still rising at one of those limits. At 300, 600 and 900 K its coefficient is under 100 μV/K in size, so the carriers' own conduction of heat would leave a poor thermoelectric.", "The remaining notes are on the crystal's structure and ground state.", "The ground state's bands, in r²SCAN, touch or overlap only slightly, and that functional can close a real gap."]}, "run_times": {"this_property": ["r²SCAN+SOC single point with band energies, 4 runs (4 atoms, 800 k-points): from 10 s (bands at 254 k-points) to 14 s (bands at 262 k-points) on 16 vCPUs (AMD EPYC), summing to 49 s.", "r²SCAN+SOC single point with band energies, 3 runs (4 atoms, 800 k-points): from 20 s (bands at 20 k-points) to 23 s (bands at 58 k-points) on 4 vCPUs (AMD EPYC), summing to 63 s.", "Gaussian-process model of a hybrid's correction to the bands, 4 runs: 2 to 4 s each on 4 vCPUs, summing to 10 s.", "HSE06+SOC single point with band energies, 3 runs (4 atoms, 147 k-points, light settings): from 3.1 min (bands at 20 k-points) to 6.6 min (bands at 28 k-points) on 16 vCPUs (AMD EPYC), summing to 14 min.", "BoltzTraP2, band interpolation and Boltzmann transport (4 atoms, 8 bands, 704 irreducible k-points): 33 s on 4 vCPUs (Intel Xeon).", "BoltzTraP2, band interpolation and search for valleys (4 atoms, 8 bands, 704 irreducible k-points): 32 s on 4 vCPUs (Intel Xeon).", "Together these used 4.1 vCPU-hours."]}}